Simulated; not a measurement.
{"formula": "BaCeCuS3", "space_group": "Cmcm", "property": "refractive index and optical absorption", "method": {"name": "r²SCAN+rVV10 by independent particles, moved to HSE06's gap, without excitons, local fields, phonons or spin–orbit coupling", "program": "dft", "known_error": "We have no test on magnets, and in our tests on 54 other crystals with direct gaps over 1.2 eV, it missed the refractive index measured below the gap by 3% on average."}, "notes": ["Spin–orbit coupling, which is left out, splits a partly filled f shell, and may change the gap and this spectrum markedly.", "The onsets share the error of HSE06's gap. We have no test on such magnets, and in our tests on 44 magnetic insulators of 3d metals HSE06 missed the measured gap by 0.7 eV on average.", "The remaining notes are on the crystal's structure and ground state.", "r²SCAN leaves the 4f electron of trivalent Ce at the Fermi level, which can make an insulator a metal. A partly filled 4f shell has several states in r²SCAN, and a calculation can end in one that is up to 0.1 eV per atom above the lowest.", "Beside the open 4f shell of trivalent Ce, Eu or Yb, the gap in r²SCAN+rVV10 usually opens at the 4f levels, and was 4 to 8 times too narrow in our tests on five oxides.", "r²SCAN+rVV10 can choose the wrong magnetic order, or give one to a crystal that really has none."], "caution": "Some of these results are doubtful; see the notes after them.", "structure": {"cell": {"a": 4.105, "b": 13.39, "c": 10.625}, "sites": [["Ba", "4c", 0, 0.2563, 0.25], ["Ce", "4a", 0, 0, 0], ["Cu", "4c", 0, 0.5329, 0.25], ["S", "4c", 0, 0.9344, 0.25], ["S", "8f", 0, 0.3642, 0.5732]], "relaxed_in": "r²SCAN+rVV10", "starting_structure": "a calculated one from the Open Quantum Materials Database"}, "values": {"refractive_index_at_long_wavelengths": 2.26, "electronic_permittivity": 5.12, "refractive_index_at_589_nm": 2.35, "refractive_index_at_589_nm_by_polarisation": {"along a": 2.38, "along b": 2.28, "along c": 2.39}, "birefringence_at_long_wavelengths": 0.084, "birefringence_at_589_nm": 0.102, "abbe_number": null, "onset_of_direct_absorption_at_1_per_μm_eV": 3.08, "onset_above_band_gap_eV": 0.85, "onset_of_direct_absorption_at_10_per_μm_eV": 4.69, "direct_absorption_at_589_nm_per_μm": 0, "efficiency_of_an_ideal_solar_cell_0.5_μm_thick_by_direct_absorption_percent": 8.2}, "ground_state": {"method": "r²SCAN+rVV10", "program": "dft", "energy_above_hull_meV_per_atom": 0, "magnetic_order": "antiferromagnetic", "kind_of_order_is_decided_in_this_method": false}, "notes_on_the_results": {"notes": ["Every transition is moved up by 2.08 eV, which makes the least direct gap 2.32 eV, as in HSE06. The band gap in HSE06 is 2.23 eV, and without phonons nothing is absorbed between the two.", "The transition across r²SCAN+rVV10's least direct gap is forbidden or nearly so: its Kane energy 2|p|²/m is under 0.01 eV. The first transition at that point whose mean Kane energy is 1 eV or more lies 2.98 eV higher.", "Direct absorption that is under 1 per μm, but can still matter in a thick piece, begins at the least direct gap of 2.32 eV.", "Some polarisation reaches 1 per μm at 2.34 eV, and at 3.12 eV all of them do, a spread of 0.78 eV. By axis, it is first reached at 3.10 eV along a, 3.05 eV along b and 2.34 eV along c. In between, the strongest absorption falls back to 0.93 per μm, at 2.98 eV.", "Up to 9 eV, the mean ε₂, smoothed by 0.1 eV, has peaks of 0.23 at 3.2 eV, 7.5 at 6.4 eV and 7.2 at 8.1 eV.", "The mean index rises by 0.0589 from 656 to 486 nm, for an Abbe number of 22.9, which doesn't count, since the crystal absorbs at or near those wavelengths.", "Sunlight (AM1.5G) offers 10.1 mA/cm² above the band gap of 2.23 eV, of which a film 500 nm thick on a mirror, with no reflection at its front, absorbs 4.6 by direct transitions. With only the radiative loss of a perfect absorber with that gap, a film's efficiency would be 8.2%. That is as uncertain as the absorption near the edge.", "The shift exceeds the gap that it corrects, so the strength of the absorption near the edge is uncertain. Where that absorption is strong, the index is uncertain too, even at long wavelengths. In a magnet one shift for all transitions is crude, and those within an ion's own shell, which colour many such crystals, are missing. r²SCAN+rVV10 misplaces the f levels of Ce, so the transitions from or to them are unreliable.", "The remaining notes are on the crystal's structure and ground state.", "The magnetic order is undecided, since the lowest states are too close to rank with confidence.", "The gap depends on the order: in r²SCAN+rVV10 and on the same k-points, another state, with a net moment of 1.0 μB per formula unit, has a gap that is 0.08 eV narrower."]}, "run_times": {"this_property": ["HSE06 single point with band energies, with its SCF unconverged (24 atoms, 12 k-points, bands at 7 k-points, spin-polarised): 5.0 min on 16 vCPUs (Intel Xeon).", "HSE06 single point with band energies (24 atoms, 12 k-points, bands at 7 k-points, spin-polarised): 18 min on 16 vCPUs (AMD EPYC).", "r²SCAN+rVV10 single point with independent-particle optics, 2 runs (24 atoms, 72 k-points, spin-polarised): 4.7 min (1 k-point for the optics, 98 empty bands) and 37 min (175 empty bands, k·p interpolation between the k-points) on 16 vCPUs.", "Together these used 17 vCPU-hours."]}}